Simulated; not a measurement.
{"formula": "SrTaO3", "space_group": "Pnma", "property": "phonon spectrum", "method": {"name": "harmonic phonons by finite displacements in r²SCAN", "program": "The DFT code for the forces and phonopy 4.13 for the interpolation, with our own scripts for the force constants and sums", "known_error": "In our tests on crystals that r²SCAN makes metals without moments, the entropy at 298 K was typically 2% from the measured one and at worst 13% too low (13 crystals), the highest optical frequency at Γ, without any longitudinal shift, typically 4% and at worst 14% (14), and the zone's boundary wasn't tested."}, "notes": ["The force constants are from frozen waves at 8 distinct wavevectors, on a superlattice that is at least 11 Å across. The softest waves were calculated again with more k-points.", "The electrons are smeared by 0.15 eV, which weakens any anomaly that comes from the Fermi surface.", "The sums over the modes are given whether or not the crystal survives to each temperature, and leave out anharmonicity, thermal expansion and the electrons' part.", "The k-points can move a metal's low modes far: in our tests a denser mesh raised one by half in one metal, and made a large imaginary one real in another.", "An instability that the Fermi surface causes between the calculated wavevectors could be missed, as could a weak one to a uniform strain.", "The Debye temperature is that of a Debye spectrum with the same mean frequency, and can lie far from the usual one, which rests on the sound waves.", "The dispersion's lines are in the reciprocal axes of the conventional cell, and run from Γ up to the wave that doubles the primitive cell. A point with * is interpolated, which is least sure for the lowest branches, and can make a real mode imaginary.", "Wavevectors q are in the reciprocal axes of the conventional cell.", "The values leave out spin–orbit coupling."], "caution": "Some of these results are doubtful; see the notes after them.", "values": {"has_imaginary_modes": null, "highest_frequency_cm-1": 765, "optical_frequencies_at_gamma_cm-1": [23, 33, 88, 91, 93, 93, 93, 93, 95, 96, 112, 113, 114, 116, 120, 120, 128, 130, 156, 183, 205, 206, 232, 233, 233, 284, 287, 307, 307, 308, 310, 318, 334, 336, 337, 343, 344, 349, 377, 379, 408, 410, 412, 421, 430, 588, 603, 604, 620, 621, 621, 627, 635, 703, 704, 709, 765], "frequencies_at_zone_boundary_cm-1": {"q = (1/2, 0, 1/2)": [50, 50, 76, 76, 86, 86, 92, 92, 95, 95, 97, 97, 107, 107, 107, 107, 127, 127, 138, 138, 184, 184, 209, 209, 211, 211, 289, 289, 290, 290, 300, 300, 306, 306, 329, 329, 338, 338, 341, 341, 376, 376, 378, 378, 419, 419, 430, 430, 586, 586, 602, 602, 604, 604, 634, 634, 650, 650, 706, 706], "q = (0, 1/2, 0)": [55, 55, 55, 55, 93, 93, 94, 94, 96, 96, 106, 106, 114, 114, 114, 114, 128, 128, 153, 153, 165, 165, 171, 171, 184, 184, 253, 253, 253, 253, 293, 293, 296, 296, 327, 327, 333, 333, 335, 335, 390, 390, 399, 399, 400, 400, 417, 417, 612, 612, 613, 613, 651, 651, 665, 665, 679, 679, 731, 731], "q = (0, 0, 1/2)": [76, 76, 84, 84, 86, 86, 101, 101, 107, 107, 109, 109, 112, 112, 148, 148, 156, 156, 159, 159, 163, 163, 174, 174, 190, 190, 245, 245, 253, 253, 263, 263, 301, 301, 319, 319, 342, 342, 356, 356, 379, 379, 384, 384, 399, 399, 424, 424, 605, 605, 644, 644, 650, 650, 654, 654, 658, 658, 692, 692], "q = (1/2, 0, 0)": [76, 76, 84, 84, 86, 86, 103, 103, 106, 106, 109, 109, 112, 112, 149, 149, 156, 156, 158, 158, 160, 160, 178, 178, 190, 190, 246, 246, 252, 252, 264, 264, 302, 302, 319, 319, 342, 342, 356, 356, 379, 379, 386, 386, 399, 399, 422, 422, 605, 605, 644, 644, 650, 650, 653, 653, 659, 659, 692, 692], "q = (1/2, 1/2, 1/2)": [80, 80, 80, 80, 98, 98, 98, 98, 110, 110, 110, 110, 113, 113, 113, 113, 163, 163, 163, 163, 175, 175, 175, 175, 220, 220, 220, 220, 296, 296, 296, 296, 310, 310, 310, 310, 358, 358, 358, 358, 363, 363, 363, 363, 426, 426, 426, 426, 594, 594, 594, 594, 647, 647, 647, 647, 672, 672, 672, 672], "q = (0, 1/2, 1/2)": [86, 86, 86, 86, 95, 95, 95, 95, 102, 102, 104, 104, 139, 139, 146, 146, 154, 154, 156, 156, 178, 178, 178, 178, 221, 221, 222, 222, 268, 268, 272, 272, 273, 273, 277, 277, 366, 366, 366, 366, 368, 368, 374, 374, 401, 401, 401, 401, 642, 642, 644, 644, 646, 646, 650, 650, 652, 652, 654, 654], "q = (1/2, 1/2, 0)": [87, 87, 87, 87, 95, 95, 95, 95, 103, 103, 103, 103, 143, 143, 143, 143, 155, 155, 155, 155, 178, 178, 178, 178, 223, 223, 223, 223, 270, 270, 270, 270, 275, 275, 275, 275, 367, 367, 367, 367, 371, 371, 371, 371, 401, 401, 401, 401, 643, 643, 643, 643, 648, 648, 648, 648, 653, 653, 653, 653]}, "dispersion_cm-1": {"(ζ, 0, 0)": {"ζ = 0": [0, 0, 0, 23, 33, 88, 91, 93, 93, 93, 93, 95, 96, 113, 113, 114, 116, 120, 120, 127, 130, 156, 183, 205, 206, 232, 233, 233, 284, 287, 307, 307, 308, 310, 318, 334, 336, 337, 343, 344, 349, 377, 379, 408, 410, 412, 421, 430, 588, 603, 604, 620, 621, 621, 627, 635, 703, 704, 709, 765], "ζ = 1/4*": [41, 56, 70, 73, 82, 88, 91, 95, 96, 102, 104, 110, 113, 114, 120, 120, 121, 123, 125, 147, 157, 162, 180, 194, 204, 221, 230, 237, 247, 274, 295, 303, 307, 310, 317, 320, 339, 344, 349, 359, 360, 366, 372, 403, 404, 413, 421, 428, 593, 613, 617, 621, 622, 632, 647, 648, 686, 692, 694, 739], "ζ = 1/2": [76, 76, 84, 84, 86, 86, 103, 103, 106, 106, 109, 109, 112, 112, 149, 149, 156, 156, 158, 158, 160, 160, 178, 178, 190, 190, 246, 246, 252, 252, 264, 264, 302, 302, 319, 319, 342, 342, 356, 356, 379, 379, 386, 386, 399, 399, 422, 422, 605, 605, 644, 644, 650, 650, 653, 653, 659, 659, 692, 692]}, "(0, ζ, 0)": {"ζ = 0": [0, 0, 0, 23, 33, 88, 91, 93, 93, 93, 93, 95, 96, 113, 113, 114, 116, 120, 120, 127, 130, 156, 183, 205, 206, 232, 233, 233, 284, 287, 307, 307, 308, 310, 318, 334, 336, 337, 343, 344, 349, 377, 379, 408, 410, 412, 421, 430, 588, 603, 604, 620, 621, 621, 627, 635, 703, 704, 709, 765], "ζ = 1/4*": [29, 29, 63, 65, 69, 89, 91, 92, 93, 95, 95, 104, 105, 111, 114, 114, 116, 124, 126, 137, 146, 149, 175, 197, 199, 218, 237, 238, 285, 285, 285, 288, 305, 307, 321, 334, 334, 335, 338, 339, 362, 387, 387, 406, 408, 413, 418, 420, 606, 607, 613, 617, 619, 635, 640, 650, 698, 700, 712, 753], "ζ = 1/2": [55, 55, 55, 55, 93, 93, 94, 94, 96, 96, 106, 106, 114, 114, 114, 114, 128, 128, 153, 153, 165, 165, 171, 171, 184, 184, 253, 253, 253, 253, 293, 293, 296, 296, 327, 327, 333, 333, 335, 335, 390, 390, 399, 399, 400, 400, 417, 417, 612, 612, 613, 613, 651, 651, 665, 665, 679, 679, 731, 731]}, "(0, 0, ζ)": {"ζ = 0": [0, 0, 0, 23, 33, 88, 91, 93, 93, 93, 93, 95, 96, 113, 113, 114, 116, 120, 120, 127, 130, 156, 183, 205, 206, 232, 233, 233, 284, 287, 307, 307, 308, 310, 318, 334, 336, 337, 343, 344, 349, 377, 379, 408, 410, 412, 421, 430, 588, 603, 604, 620, 621, 621, 627, 635, 703, 704, 709, 765], "ζ = 1/4*": [41, 56, 70, 71, 82, 88, 91, 94, 98, 101, 101, 111, 113, 115, 120, 120, 121, 122, 124, 147, 158, 162, 180, 195, 203, 221, 229, 237, 244, 277, 293, 302, 308, 311, 316, 321, 339, 344, 349, 358, 361, 365, 373, 402, 403, 415, 421, 428, 593, 614, 616, 620, 623, 631, 647, 648, 686, 692, 694, 739], "ζ = 1/2": [76, 76, 84, 84, 86, 86, 101, 101, 107, 107, 109, 109, 112, 112, 148, 148, 156, 156, 159, 159, 163, 163, 174, 174, 190, 190, 245, 245, 253, 253, 263, 263, 301, 301, 319, 319, 342, 342, 356, 356, 379, 379, 384, 384, 399, 399, 424, 424, 605, 605, 644, 644, 650, 650, 654, 654, 658, 658, 692, 692]}}, "density_of_states": {"bin_width_cm-1": 40, "percent_of_modes": [0, 4, 19, 10, 8, 4, 5, 8, 7, 8, 6, 0, 0, 0, 1, 8, 8, 3, 0, 0]}, "mean_frequency_cm-1": 307, "mean_frequency_by_element_cm-1": {"Sr": 106, "Ta": 185, "O": 414}, "debye_temperature_of_the_mean_frequency_K": 588, "widest_gap_cm-1": 156, "branch_groups": [{"branches": 48, "range_cm-1": [0, 430], "kinetic_energy_percent": {"O": 50, "Sr": 25, "Ta": 25}}, {"branches": 12, "range_cm-1": [586, 765], "kinetic_energy_percent": {"O": 99}}], "zero_point_energy_meV_per_atom": 57.0, "vibrational_free_energy_meV_per_atom": {"50 K": 57, "100 K": 54, "200 K": 42, "298 K": 22, "600 K": -79, "1000 K": -269}, "vibrational_entropy_J_per_K_mol_atoms": {"50 K": 2.0, "100 K": 7.0, "200 K": 16.4, "298 K": 23.8, "600 K": 39.3, "1000 K": 51.5}, "isochoric_heat_capacity_J_per_K_mol_atoms": {"50 K": 4.5, "100 K": 10.2, "200 K": 16.9, "298 K": 20.2, "600 K": 23.5, "1000 K": 24.4}, "isochoric_specific_heat_at_298_K_J_per_g_K": 0.319, "mean_on_site_force_constant_N_per_m": {"Sr": 65, "Ta": 461, "O": 193}, "rms_displacement_along_one_axis_at_298_K_Å": null, "rms_displacement_along_one_axis_at_0_K_Å": null, "rms_displacement_by_axis_at_298_K_Å": null}, "structure": {"cell": {"a": 5.68, "b": 8.082, "c": 5.686}, "sites": [["Sr", "4c", 0.005, 0.25, 0.4997], ["Ta", "4a", 0, 0, 0], ["O", "4c", 0.4988, 0.25, 0.4864], ["O", "8d", 0.2256, 0.5068, 0.2743]], "relaxed_in": "r²SCAN", "starting_structure": "a calculated one from the Open Quantum Materials Database"}, "ground_state": {"method": "r²SCAN", "program": "dft", "energy_above_hull_meV_per_atom": 72, "magnetic_order": "none"}, "notes_on_the_results": {"notes": ["The zone's boundary is listed only where a wave doubles the cell. The softest mode there has 89% of its kinetic energy on O and 11% on Sr. O moves furthest.", "A mode at Γ or on the zone's boundary is too soft, beside the calculation's noise, to be sure of its frequency or that it's real, so the displacements are unsettled and may be far off, and the sums at 50 to 200 K are less sure than the rest.", "It's calculated as a metal, without LO–TO splitting, so if the real crystal has a gap, the top of each band of modes may be too low."]}, "run_times": {"this_property": ["r²SCAN single point, 92 runs: from 33 s (20 atoms, 432 k-points) to 8.5 min (40 atoms, 384 k-points) on 16 vCPUs, summing to 5.0 h.", "phonopy, phonon spectrum and thermal properties from given force constants (20 atoms): 2 s on 4 vCPUs (AMD EPYC).", "phonopy, phonon density of states from given force constants (20 atoms): 1 s on 4 vCPUs (AMD EPYC).", "phonopy, phonon dispersion from given force constants (20 atoms): 1 s on 4 vCPUs (AMD EPYC).", "Together these used 80 vCPU-hours."]}}